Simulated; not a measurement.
{"material": "amorphous La₀.₈Zr₀.₂O₁.₆ on monolayer MoTe₂", "family": "amorphous insulators on monolayer channels", "design": {"channel": "MoTe2", "host": "La", "guest": "Zr", "share": 0.2, "nitrogen": 0}, "what": "one periodic stack of amorphous La₀.₈Zr₀.₂O₁.₆ and monolayer MoTe₂, with two interfaces", "formula": "La40Mo12Zr10H8O84Te24", "method": "A stack is periodic, with one perfect trigonal prismatic sheet of 12 formula units between the two faces of a film of the insulator. The film was melted and quenched alone by the learned potential PET-MAD, with every mass set to 25 u, and four hydrogens on each face, which extra anions balance (two H₂O in an oxide). Restraints kept it within 21 Å, the anions apart, and each hydrogen on an anion near its face. That potential, with D3's dispersion, laid the sheet on the film and set the stack's height. Then r²SCAN+rVV10 relaxed its atoms for up to about eight steps at Γ, and r²SCAN at one other k-point lined up the sheet and the film's middle by the potentials at their atoms. The insulator's edges are medians over 6 cells of the glass alone, which PET-MAD quenched and r²SCAN relaxed. They are from PBE0 with 1/ε∞ of exact exchange, in one snapshot of PET-MAD's zero-point and 300 K vibrations. The sheet is cut from the 2H crystal, as r²SCAN+rVV10 relaxes that. Its edges are the free sheet's in HSE06, each moved as spin–orbit coupling moves r²SCAN's. The code is our DFT code, but for the crystal, the spin–orbit shifts and the glass's ε∞, which are VASP's.", "check_against_measurements": {"summary": "This method failed its check, against 20 barriers for holes by photoemission on MoS₂ and WS₂ of one or more layers. A change of insulator was 1.31 eV off (root mean square), where 0.5 was allowed and predicting no change gives 1.28. The values were 1.0 eV off, and the worst, one each of TiO₂ and ZnO, 2.5 eV. Three changes of channel on silica were 0.95 eV off, against 0.57. Six conduction edges by internal photoemission were from 0.4 eV too low to 1.4 eV too high. These figures are from before hydrogen was tethered to the anions in the melt. The channel's gap, which the barrier for electrons subtracts, is unchecked, as are the density, the permittivity and the bonds.", "properties": {}}, "caveats": ["The barriers rest on the dipoles of the film's faces, which the potential and the assumed amount of hydrogen set, and the standard errors leave that out. The potential feels no long-range field, and nothing keeps a film unpolarised. So a stack's barriers are for the film's middle, between faces whose own can differ by 2 eV. An insulator that is grown on a sheet may meet it quite differently, and its screening of the sheet's gap isn't included.", "A stack has a gap if r²SCAN gives it over 0.3 eV at its one k-point. The others are averaged in, and the mean is unsound if they are the majority.", "By our own rule, a cell is partly crystallised if its cations' strongest Bragg peak is over half a perfect crystal's. Glassy ones have 0.15 to 0.4 of it, and some lie between.", "The hybrid's gaps of these glasses can miss those of real films by about 2 eV either way. Silica's is 9.9 eV against a measured 8.9 (Afanas'ev and Stesmans, 2000).", "The quick quench leaves defects in some films, such as molecules of water, or silicon with under four anions."], "this_stack": {"electron_barrier_ev": 2.656, "hole_barrier_ev": 1.446, "r2scan_gap_at_one_k_point_ev": 0.796}, "mean_of_all_stacks": {"electron_barrier_ev": 3.114, "hole_barrier_ev": 0.988, "percent_with_a_gap": 100.0}, "partly_crystallised": false, "strongest_bragg_peak_of_the_cations": 0.336, "closest_pair_across_without_hydrogen": {"atoms": "Te–O", "angstrom": 2.02}, "hydrogens_on_no_anion": 0, "oxygens_with_two_or_more_hydrogens": 0, "quench_ps": 15.3, "structure_from_learned_potential": {"lattice_angstrom": [[12.271, 0.0, 0.0], [-6.135, 10.627, 0.0], [0.0, 0.0, 26.289]], "sites_fractional": [["Mo", 0.1827, 0.6898, 0.0641], ["Te", 0.8509, 0.3562, 0.9981], ["Te", 0.8521, 0.3552, 0.1347], ["Mo", 0.3629, 0.0251, 0.0652], ["Te", 0.0148, 0.6875, 0.9964], ["Te", 0.0194, 0.6887, 0.1348], ["Mo", 0.1871, 0.2007, 0.067], ["Te", 0.8505, 0.8552, 0.9975], ["Te", 0.8518, 0.8558, 0.1347], ["Mo", 0.3542, 0.5242, 0.0647], ["Te", 0.0176, 0.1899, 0.998], ["Te", 0.0172, 0.1905, 0.135], ["Mo", 0.5205, 0.8552, 0.0639], ["Te", 0.1847, 0.5223, 0.9968], ["Te", 0.1858, 0.5243, 0.1325], ["Mo", 0.5167, 0.3539, 0.0658], ["Te", 0.1894, 0.0267, 0.0035], ["Te", 0.1875, 0.0238, 0.1288], ["Mo", 0.6854, 0.6896, 0.0657], ["Te", 0.3526, 0.3566, 0.9959], ["Te", 0.3552, 0.3618, 0.1343], ["Mo", 0.8523, 0.0228, 0.066], ["Te", 0.5203, 0.6888, 0.996], ["Te", 0.5195, 0.6901, 0.1338], ["Mo", 0.6837, 0.1893, 0.0661], ["Te", 0.352, 0.8553, 0.9955], ["Te", 0.3544, 0.8531, 0.1308], ["Mo", 0.8533, 0.523, 0.0666], ["Te", 0.5212, 0.1911, 0.9962], ["Te", 0.5194, 0.1902, 0.1363], ["Mo", 0.0121, 0.8486, 0.0659], ["Te", 0.6853, 0.5214, 0.998], ["Te", 0.6849, 0.5224, 0.1336], ["Mo", 0.018, 0.3558, 0.0659], ["Te", 0.6865, 0.0242, 0.9962], ["Te", 0.6839, 0.0215, 0.1334], ["O", 0.3428, 0.789, 0.5128], ["La", 0.0382, 0.7358, 0.8534], ["La", 0.1933, 0.6198, 0.3359], ["O", 0.7966, 0.106, 0.7571], ["La", 0.9981, 0.4926, 0.574], ["La", 0.396, 0.9991, 0.4977], ["La", 0.9044, 0.0939, 0.5594], ["La", 0.2626, 0.2446, 0.6815], ["La", 0.4754, 0.9957, 0.2921], ["La", 0.3377, 0.3764, 0.8348], ["O", 0.2998, 0.6651, 0.7729], ["O", 0.0467, 0.0406, 0.5448], ["O", 0.2012, 0.9355, 0.4611], ["O", 0.4462, 0.4976, 0.5752], ["O", 0.3393, 0.0127, 0.7844], ["O", 0.7449, 0.9406, 0.5088], ["O", 0.3977, 0.6766, 0.317], ["O", 0.6079, 0.5168, 0.6658], ["La", 0.1414, 0.106, 0.4688], ["O", 0.4341, 0.5338, 0.7331], ["O", 0.2547, 0.4172, 0.497], ["O", 0.4445, 0.7211, 0.6442], ["O", 0.8498, 0.3967, 0.7249], ["O", 0.0365, 0.3102, 0.5879], ["La", 0.4318, 0.4512, 0.4274], ["O", 0.5497, 0.3588, 0.3979], ["O", 0.2822, 0.213, 0.771], ["O", 0.8801, 0.0186, 0.8531], ["O", 0.8508, 0.5045, 0.5179], ["O", 0.2409, 0.568, 0.5688], ["O", 0.29, 0.9597, 0.5734], ["O", 0.2024, 0.274, 0.408], ["O", 0.5501, 0.9884, 0.4469], ["Zr", 0.4911, 0.7033, 0.7945], ["La", 0.7173, 0.4066, 0.4511], ["La", 0.5292, 0.3234, 0.315], ["La", 0.4858, 0.7921, 0.3971], ["O", 0.5915, 0.468, 0.501], ["O", 0.116, 0.8795, 0.9141], ["O", 0.4445, 0.2145, 0.7024], ["O", 0.9708, 0.1771, 0.4749], ["O", 0.0875, 0.5323, 0.4854], ["Zr", 0.2274, 0.3937, 0.5751], ["O", 0.277, 0.8972, 0.2437], ["La", 0.197, 0.9234, 0.3734], ["Zr", 0.4603, 0.1989, 0.7803], ["O", 0.1035, 0.3824, 0.3379], ["O", 0.1857, 0.0313, 0.6625], ["O", 0.0611, 0.8335, 0.2918], ["Zr", 0.4478, 0.3339, 0.5475], ["Zr", 0.6203, 0.5579, 0.7453], ["O", 0.8089, 0.6755, 0.7409], ["O", 0.1565, 0.2191, 0.8664], ["La", 0.8792, 0.6421, 0.3317], ["O", 0.2918, 0.4419, 0.6496], ["La", 0.2811, 0.759, 0.6079], ["O", 0.5748, 0.6431, 0.3896], ["O", 0.0111, 0.5441, 0.818], ["La", 0.8017, 0.8272, 0.8094], ["O", 0.3656, 0.2094, 0.4908], ["La", 0.0808, 0.8964, 0.5861], ["O", 0.8251, 0.6108, 0.4203], ["O", 0.943, 0.9729, 0.7418], ["Zr", 0.4892, 0.5846, 0.6439], ["La", 0.7632, 0.5988, 0.5761], ["O", 0.5056, 0.8898, 0.7703], ["O", 0.5071, 0.9458, 0.5951], ["O", 0.8718, 0.2585, 0.8495], ["La", 0.9628, 0.6238, 0.6999], ["O", 0.9227, 0.7538, 0.6403], ["O", 0.5382, 0.2744, 0.5905], ["Zr", 0.9044, 0.9676, 0.3531], ["O", 0.2693, 0.7906, 0.849], ["O", 0.8384, 0.491, 0.627], ["La", 0.677, 0.0408, 0.8288], ["O", 0.2746, 0.2564, 0.5866], ["La", 0.7629, 0.0818, 0.435], ["O", 0.0867, 0.7147, 0.3838], ["La", 0.5801, 0.9256, 0.6838], ["O", 0.1131, 0.5875, 0.6616], ["La", 0.5857, 0.6662, 0.3053], ["O", 0.2708, 0.5915, 0.4135], ["La", 0.1337, 0.9771, 0.75], ["O", 0.4809, 0.6791, 0.4804], ["O", 0.3455, 0.0967, 0.3074], ["O", 0.7966, 0.0175, 0.6403], ["O", 0.3811, 0.4011, 0.3338], ["O", 0.6228, 0.8341, 0.8391], ["O", 0.9793, 0.9223, 0.4121], ["O", 0.6691, 0.5303, 0.2979], ["O", 0.6087, 0.9101, 0.3163], ["O", 0.6381, 0.203, 0.3072], ["O", 0.3535, 0.8735, 0.3577], ["O", 0.4495, 0.267, 0.8547], ["O", 0.8123, 0.5895, 0.8541], ["O", 0.6073, 0.1865, 0.8073], ["O", 0.0167, 0.8988, 0.8256], ["La", 0.0082, 0.1839, 0.796], ["O", 0.6155, 0.3955, 0.7633], ["Zr", 0.2878, 0.6114, 0.4918], ["O", 0.8147, 0.8095, 0.3146], ["La", 0.8595, 0.2989, 0.3204], ["O", 0.0737, 0.266, 0.7089], ["La", 0.7597, 0.7597, 0.4532], ["La", 0.0658, 0.366, 0.4337], ["La", 0.8651, 0.2147, 0.6851], ["O", 0.382, 0.5842, 0.8519], ["O", 0.8462, 0.3094, 0.4091], ["O", 0.6429, 0.1462, 0.6713], ["La", 0.0226, 0.6936, 0.4738], ["O", 0.6581, 0.7254, 0.6074], ["La", 0.4218, 0.0717, 0.6375], ["La", 0.8159, 0.8442, 0.6764], ["La", 0.1849, 0.0413, 0.254], ["La", 0.7982, 0.3973, 0.8099], ["O", 0.0864, 0.7078, 0.5644], ["O", 0.8904, 0.7597, 0.5204], ["La", 0.6631, 0.3469, 0.6741], ["La", 0.5653, 0.8174, 0.552], ["O", 0.0946, 0.0842, 0.3252], ["O", 0.2144, 0.2522, 0.2518], ["O", 0.1255, 0.7832, 0.7556], ["Zr", 0.1958, 0.2873, 0.3318], ["La", 0.0559, 0.0238, 0.8981], ["O", 0.3573, 0.8853, 0.6892], ["La", 0.1857, 0.5549, 0.8528], ["O", 0.9586, 0.5105, 0.31], ["O", 0.5991, 0.6128, 0.8136], ["O", 0.7441, 0.9011, 0.4021], ["O", 0.8711, 0.116, 0.3495], ["Zr", 0.3174, 0.8414, 0.7641], ["O", 0.6373, 0.7656, 0.7302], ["O", 0.1664, 0.4025, 0.7995], ["La", 0.2016, 0.4945, 0.7159], ["H", 0.2664, 0.8469, 0.214], ["H", 0.26, 0.3188, 0.2276], ["H", 0.6943, 0.9762, 0.3233], ["H", 0.1144, 0.8078, 0.2741], ["H", 0.7287, 0.5766, 0.8594], ["H", 0.2955, 0.8555, 0.8744], ["H", 0.8966, 0.2661, 0.8846], ["H", 0.4933, 0.2501, 0.8809]]}, "structure_after_r2scan": {"lattice_angstrom": [[12.271, 0.0, 0.0], [-6.135, 10.627, 0.0], [0.0, 0.0, 26.289]], "sites_fractional": [["Mo", 0.2152, 0.7488, 0.0567], ["Te", 0.8838, 0.3985, 0.9889], ["Te", 0.8787, 0.3847, 0.1354], ["Mo", 0.403, 0.0606, 0.06], ["Te", 0.0522, 0.7356, 0.9834], ["Te", 0.0507, 0.7254, 0.132], ["Mo", 0.2145, 0.2472, 0.0623], ["Te", 0.8812, 0.8902, 0.9881], ["Te", 0.881, 0.8903, 0.1321], ["Mo", 0.4006, 0.5604, 0.0589], ["Te", 0.0472, 0.2237, 0.9892], ["Te", 0.0437, 0.2213, 0.1332], ["Mo", 0.5362, 0.8754, 0.057], ["Te", 0.2101, 0.5564, 0.9984], ["Te", 0.2126, 0.5601, 0.1191], ["Mo", 0.5288, 0.3754, 0.0615], ["Te", 0.2174, 0.0635, 0.003], ["Te", 0.2167, 0.0594, 0.1207], ["Mo", 0.7151, 0.7416, 0.0601], ["Te", 0.3807, 0.3919, 0.9883], ["Te", 0.3824, 0.398, 0.1326], ["Mo", 0.897, 0.056, 0.06], ["Te", 0.5508, 0.7239, 0.9858], ["Te", 0.5486, 0.7272, 0.1305], ["Mo", 0.7164, 0.2443, 0.0607], ["Te", 0.3863, 0.8965, 0.986], ["Te", 0.3865, 0.8904, 0.1282], ["Mo", 0.8978, 0.5505, 0.066], ["Te", 0.551, 0.23, 0.9888], ["Te", 0.5483, 0.2259, 0.1323], ["Mo", 0.0293, 0.8721, 0.0602], ["Te", 0.7189, 0.5569, 0.0014], ["Te", 0.7137, 0.5585, 0.1242], ["Mo", 0.0243, 0.3675, 0.0608], ["Te", 0.719, 0.0634, 0.9967], ["Te", 0.7137, 0.0573, 0.1209], ["O", 0.3268, 0.771, 0.5105], ["La", 0.0303, 0.7177, 0.8536], ["La", 0.1819, 0.6051, 0.3359], ["O", 0.7969, 0.1127, 0.7607], ["La", 0.9885, 0.4742, 0.5751], ["La", 0.3784, 0.9827, 0.496], ["La", 0.8994, 0.0838, 0.5615], ["La", 0.2303, 0.2197, 0.6821], ["La", 0.4655, 0.9842, 0.2966], ["La", 0.3508, 0.3906, 0.8282], ["O", 0.2989, 0.6588, 0.7779], ["O", 0.0372, 0.0272, 0.5451], ["O", 0.1789, 0.9175, 0.4641], ["O", 0.4476, 0.4869, 0.5769], ["O", 0.3231, 0.9952, 0.786], ["O", 0.7514, 0.9291, 0.5076], ["O", 0.3896, 0.6838, 0.3167], ["O", 0.6085, 0.5252, 0.671], ["La", 0.1362, 0.0995, 0.4703], ["O", 0.4312, 0.5272, 0.7462], ["O", 0.2515, 0.4013, 0.4974], ["O", 0.4009, 0.6822, 0.6632], ["O", 0.8248, 0.3961, 0.7317], ["O", 0.0358, 0.3002, 0.5879], ["La", 0.426, 0.4435, 0.4257], ["O", 0.5405, 0.3479, 0.3956], ["O", 0.2446, 0.1817, 0.7751], ["O", 0.9253, 0.0302, 0.8606], ["O", 0.8397, 0.4845, 0.5178], ["O", 0.2433, 0.5573, 0.5698], ["O", 0.2833, 0.9445, 0.5741], ["O", 0.1955, 0.2598, 0.4043], ["O", 0.5534, 0.9686, 0.4633], ["Zr", 0.4943, 0.7076, 0.7985], ["La", 0.7096, 0.395, 0.448], ["La", 0.5171, 0.314, 0.3127], ["La", 0.4788, 0.7827, 0.3986], ["O", 0.5826, 0.4521, 0.5004], ["O", 0.1307, 0.8642, 0.9274], ["O", 0.4204, 0.1997, 0.7058], ["O", 0.966, 0.1679, 0.4757], ["O", 0.081, 0.5152, 0.4858], ["Zr", 0.2255, 0.382, 0.576], ["O", 0.2725, 0.8861, 0.2418], ["La", 0.1838, 0.9148, 0.3749], ["Zr", 0.4303, 0.182, 0.7836], ["O", 0.096, 0.3718, 0.3354], ["O", 0.1627, 0.0089, 0.6608], ["O", 0.057, 0.8263, 0.2914], ["Zr", 0.4403, 0.3193, 0.5475], ["Zr", 0.6214, 0.5641, 0.7512], ["O", 0.8127, 0.6761, 0.7452], ["O", 0.1705, 0.265, 0.8739], ["La", 0.8719, 0.6335, 0.3291], ["O", 0.2919, 0.4229, 0.652], ["La", 0.2708, 0.7425, 0.6094], ["O", 0.5686, 0.6365, 0.3885], ["O", 0.9939, 0.5226, 0.8338], ["La", 0.8124, 0.837, 0.8171], ["O", 0.3608, 0.1895, 0.4916], ["La", 0.0699, 0.8787, 0.5838], ["O", 0.8211, 0.6009, 0.4181], ["O", 0.9345, 0.9637, 0.7467], ["Zr", 0.4832, 0.5784, 0.6444], ["La", 0.7545, 0.5758, 0.5738], ["O", 0.4987, 0.8831, 0.7699], ["O", 0.4922, 0.9197, 0.6002], ["O", 0.8496, 0.243, 0.8532], ["La", 0.9471, 0.6081, 0.698], ["O", 0.9057, 0.7386, 0.6388], ["O", 0.5299, 0.2678, 0.5942], ["Zr", 0.8965, 0.9602, 0.35], ["O", 0.2595, 0.7762, 0.8523], ["O", 0.8219, 0.4665, 0.6279], ["La", 0.6567, 0.0419, 0.8255], ["O", 0.2671, 0.2418, 0.5853], ["La", 0.7609, 0.0713, 0.4365], ["O", 0.0833, 0.7049, 0.3827], ["La", 0.5679, 0.9043, 0.6809], ["O", 0.0955, 0.5659, 0.6606], ["La", 0.5779, 0.6571, 0.3046], ["O", 0.2638, 0.5753, 0.413], ["La", 0.1173, 0.9505, 0.7479], ["O", 0.4715, 0.6645, 0.4791], ["O", 0.3341, 0.0864, 0.3065], ["O", 0.7966, 0.0194, 0.6441], ["O", 0.3754, 0.4009, 0.3318], ["O", 0.6289, 0.8461, 0.8421], ["O", 0.9784, 0.9188, 0.4076], ["O", 0.6618, 0.522, 0.2962], ["O", 0.6059, 0.9102, 0.3195], ["O", 0.6259, 0.1948, 0.306], ["O", 0.3602, 0.8885, 0.369], ["O", 0.3856, 0.2169, 0.8607], ["O", 0.8043, 0.5897, 0.8577], ["O", 0.5823, 0.1846, 0.8148], ["O", 0.0331, 0.8952, 0.8306], ["La", 0.0059, 0.1914, 0.7975], ["O", 0.5802, 0.387, 0.7717], ["Zr", 0.279, 0.5946, 0.492], ["O", 0.8059, 0.8011, 0.3119], ["La", 0.8463, 0.2861, 0.3212], ["O", 0.0606, 0.2608, 0.7092], ["La", 0.7612, 0.7534, 0.4511], ["La", 0.0598, 0.3529, 0.4318], ["La", 0.8542, 0.2124, 0.686], ["O", 0.3886, 0.5868, 0.8566], ["O", 0.8361, 0.2968, 0.4103], ["O", 0.6255, 0.1355, 0.6744], ["La", 0.016, 0.6757, 0.4732], ["O", 0.6285, 0.7409, 0.614], ["La", 0.4087, 0.0592, 0.6398], ["La", 0.8084, 0.8358, 0.6789], ["La", 0.1797, 0.0306, 0.2512], ["La", 0.7797, 0.3905, 0.8168], ["O", 0.0741, 0.6881, 0.5651], ["O", 0.8804, 0.7397, 0.5196], ["La", 0.6416, 0.3367, 0.6794], ["La", 0.5585, 0.8228, 0.5418], ["O", 0.0811, 0.0785, 0.3175], ["O", 0.2353, 0.2501, 0.2492], ["O", 0.1113, 0.7552, 0.7595], ["Zr", 0.1904, 0.2786, 0.3286], ["La", 0.1158, 0.0647, 0.8864], ["O", 0.3375, 0.8721, 0.6905], ["La", 0.1843, 0.5388, 0.8565], ["O", 0.9469, 0.4986, 0.3093], ["O", 0.6106, 0.6232, 0.8205], ["O", 0.7404, 0.8933, 0.4006], ["O", 0.8632, 0.1085, 0.3484], ["Zr", 0.3068, 0.8268, 0.7653], ["O", 0.6339, 0.7589, 0.7348], ["O", 0.1705, 0.405, 0.7961], ["La", 0.2119, 0.5007, 0.7141], ["H", 0.2604, 0.8288, 0.2145], ["H", 0.2957, 0.3242, 0.2311], ["H", 0.692, 0.9761, 0.3264], ["H", 0.1136, 0.801, 0.2761], ["H", 0.7229, 0.5857, 0.8552], ["H", 0.2833, 0.8408, 0.878], ["H", 0.8782, 0.2552, 0.888], ["H", 0.4501, 0.2208, 0.883]]}, "definitions": "The barrier for holes is the channel's valence edge less the insulator's, and that for electrons is the insulator's conduction edge less the channel's. By our own rule, the glass's valence edge passes over one filled level for every 20 anions, which in oxides usually puts it 0.2 to 0.7 eV under the highest, and with nitrogen can put it further. Its conduction edge passes over up to as many empty levels that are spread over fewer than ten atoms.", "run_times": ["r²SCAN and HSE06 on the channel in our DFT code, 2 runs (3 to 12 atoms): 17 to 235 s each on 16 vCPUs (AMD EPYC, Intel Xeon).", "melt, quench and vibrations of the glass with PET-MAD, 6 runs (91 atoms): 1,679 to 1,784 s each on 4 vCPUs (AMD EPYC).", "r²SCAN relaxation of the glass in our DFT code, 6 runs (91 atoms): 136 to 759 s each on 16 vCPUs (AMD EPYC, Intel Xeon).", "levels of the glass in our DFT code, once with HSE06 and twice with dielectric-dependent PBE0, 6 runs (91 atoms): 269 to 463 s each on 16 vCPUs (AMD EPYC, Intel Xeon).", "melt and quench of the film with PET-MAD, 16 runs (142 atoms): 1,518 to 3,290 s each on 4 vCPUs (AMD EPYC).", "relaxation of the sheet on the film with PET-MAD and D3, 16 runs (178 atoms): 499 to 739 s each on 4 vCPUs (AMD EPYC).", "r²SCAN+rVV10 relaxation of the stack in our DFT code, 16 runs (178 atoms): 115 to 653 s each on 16 vCPUs (AMD EPYC, Intel Xeon)."]}